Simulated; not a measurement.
{"material": "amorphous SiO₂/largely crystalline HfO₂ with an oxide layer of 75% Ca and 25% V", "family": "dipole layers between amorphous silica and largely crystalline hafnia", "design": {"dopant": "Ca", "codopant": "V", "share": 25}, "added_cations_1e14_per_cm2": {"Ca": 5.44, "V": 1.81}, "method": "Learned potentials made this structure. NEP89 quenched the two films, and PET-MAD relaxed them, and then, with every mass set to 25 u, melted the middle of the stack at 5000 K, held it at 3200 K for 4.5 ps, cooled it to 1400 K in 9 ps and then to 100 K, and relaxed it. r²SCAN at 500 eV (PAW, Γ point, dipole correction) then relaxed it for up to 12 steps, towards 0.12 eV/Å. Atoms tagged 0 stayed where the potentials put them, and those tagged 2 moved as one body. The undoped stacks' and crystalline oxides' values were calculated beforehand in the DFT code, with the same PAW files. A threshold shift is the vacuum step of a blank, which is the same stack with a layer of HfO₂, less this stack's.", "check_against_measurements": "This method missed its check: for six elements, differences between mean shifts were 0.32 V off, where 0.25 was allowed and predicting no change gives 0.44. That supports a large change's direction, and not its size. The other quantities are unchecked. No measured shift was compared for Ca. No measured shift was compared for V.", "limits": "There is no silicon channel, gate metal or fixed charge, and the layer was put at the interface by hand. The potentials have no explicit long-range electrostatics. PET-MAD's energies favour large dipoles more than r²SCAN's do, so it probably exaggerates differences between layers. The slab's free faces can set its gap. The melt's height is fixed by an assumed volume for each oxide, which the added thickness mostly repeats.", "note": "This is one small glass. Its step scatters from glass to glass by 0.6 to 1.2 V, depending on the layer, so only the mean of many is a prediction. A state's shares are as the DFT code divides it among the atoms, and another division would give other shares.", "zero_of_the_shifts": "The blank only adds HfO₂ to HfO₂, which should shift nothing, yet its vacuum step lies 0.26 ± 0.05 V from that of the stack with no layer, for an unknown cause. So the zero of these shifts is unsure by about that much, and those from the blank were mostly more negative than the measured ones.", "threshold_shift_of_all_cells_V": {"mean": -0.585, "standard_error": 0.078, "cells": 127, "mean_from_the_stack_with_no_layer": -0.326}, "r2SCAN": {"vacuum_step_hafnia_less_silica_eV": -2.414, "slab_gap_eV": 1.672, "highest_filled_state_shares": {"O": 0.95, "Si": 0.04, "Hf": 0.0, "Ca": 0.02, "V": 0.0}, "lowest_empty_state_shares": {"O": 0.24, "Si": 0.0, "Hf": 0.03, "Ca": 0.0, "V": 0.72}, "threshold_shift_V": 0.47, "largest_force_left_eV_per_angstrom": 0.398, "dopants": {"Ca": {"effective_coordination_number": 4.7, "oxygen_bond_angstrom": 2.334, "share_of_its_oxygens_on_Si": 0.73, "share_of_its_oxygens_on_Hf": 0.23}, "V": {"effective_coordination_number": 3.66, "oxygen_bond_angstrom": 1.73, "share_of_its_oxygens_on_Si": 0.22, "share_of_its_oxygens_on_Hf": 0.56}}, "Si_O_Si_bridges": 43, "oxygens_on_one_Si": 11, "O_O_bonds": 0}, "structure_from_the_learned_potentials": {"cell_angstrom": [10.5, 10.5, 29.0], "elements": "O O O O O Si Si O Si Si Si Si O O O O O O Si O O O Si O Si Si O Si Si O O O O O O Si O O O O Si O O O O Si Si Si O O O Si Si Si O O O O O O O Si O O O Si O O Si Si O O Hf Hf O Hf Hf O Hf O O O O O Hf O O O O Hf O O Hf Hf Hf Hf Hf O Hf O O Hf Hf O O O O O O O O Hf O O Hf O Hf O O O O O Hf O O Hf O O O O O Hf O O O O Hf O Hf O O O Hf O O O O Ca O O O V Ca Ca O Ca Ca O Ca V O O O", "tags": "1110001010101101001111000100110001011100111010110101001111011100011100002121211222111211111221211111222121112222222222212111111221222111211212221111111111111111111", "positions_angstrom": [[7.242, 0.9, 9.569], [1.545, 7.647, 10.091], [6.518, 9.541, 11.452], [3.056, 2.138, 5.337], [9.836, 2.84, 7.629], [6.588, 8.017, 8.586], [9.467, 5.741, 12.508], [6.633, 6.939, 7.382], [2.954, 8.203, 9.469], [5.746, 5.693, 6.894], [6.882, 1.919, 10.854], [9.728, 3.36, 6.075], [9.047, 9.694, 10.548], [3.084, 1.465, 13.766], [7.892, 8.933, 8.431], [2.677, 1.856, 11.286], [4.562, 0.267, 6.504], [6.863, 2.815, 7.569], [5.109, 8.79, 11.78], [10.42, 2.091, 12.106], [5.826, 1.949, 12.186], [6.527, 7.25, 9.953], [1.737, 2.535, 6.17], [1.404, 1.349, 7.246], [3.181, 6.99, 6.749], [1.076, 6.023, 10.119], [0.522, 5.616, 8.578], [4.098, 9.515, 7.37], [8.069, 9.865, 11.852], [9.281, 5.586, 16.209], [2.936, 9.624, 8.522], [5.341, 8.984, 8.26], [10.031, 4.957, 6.2], [1.519, 10.459, 11.972], [1.696, 6.51, 6.348], [1.064, 1.4, 11.232], [4.084, 8.256, 10.625], [10.498, 7.998, 15.67], [3.284, 7.019, 8.384], [5.412, 4.876, 8.255], [3.034, 0.635, 12.449], [0.599, 1.533, 9.715], [8.004, 3.163, 11.062], [1.871, 3.975, 6.939], [5.665, 2.928, 14.761], [6.883, 3.196, 5.975], [6.364, 6.254, 13.118], [8.916, 2.682, 12.41], [3.531, 8.483, 6.248], [5.62, 5.156, 12.192], [0.426, 2.668, 5.214], [10.437, 6.372, 15.419], [5.512, 3.273, 8.369], [0.095, 1.511, 8.202], [10.206, 6.056, 11.094], [5.541, 7.687, 12.892], [2.185, 5.054, 10.705], [7.93, 6.294, 12.36], [6.562, 4.777, 5.845], [6.284, 0.415, 14.509], [8.062, 1.017, 11.915], [8.385, 10.265, 9.158], [9.449, 0.382, 8.104], [4.343, 6.039, 6.169], [8.344, 2.953, 5.367], [6.39, 1.858, 13.789], [5.697, 2.939, 9.941], [4.141, 9.981, 12.382], [0.892, 5.282, 7.04], [4.426, 1.811, 6.127], [4.299, 2.592, 7.551], [5.72, 2.302, 5.279], [7.304, 1.891, 23.356], [0.278, 2.811, 19.668], [2.051, 0.747, 23.775], [0.339, 8.15, 19.667], [3.803, 1.898, 23.355], [2.021, 9.568, 20.118], [8.804, 0.372, 18.429], [2.048, 6.001, 23.783], [0.3, 3.151, 21.776], [9.051, 8.441, 23.724], [5.341, 7.044, 19.569], [7.13, 9.507, 18.14], [3.819, 3.015, 19.629], [5.555, 0.747, 23.778], [2.047, 6.951, 19.957], [1.454, 6.057, 16.014], [2.153, 1.838, 19.774], [7.302, 2.953, 19.66], [8.954, 1.823, 19.939], [0.298, 5.676, 21.968], [3.798, 7.151, 23.353], [2.188, 0.435, 18.281], [9.051, 9.809, 22.246], [5.67, 5.471, 18.366], [7.26, 8.103, 19.596], [5.623, 4.374, 20.05], [9.071, 5.575, 18.36], [9.02, 7.037, 19.863], [9.048, 5.999, 23.786], [0.3, 1.894, 23.356], [5.552, 9.812, 22.25], [7.157, 1.542, 18.123], [5.55, 6.003, 23.782], [0.147, 0.503, 14.396], [5.548, 9.506, 20.177], [2.108, 4.301, 20.1], [7.303, 0.426, 21.958], [5.55, 3.189, 23.73], [9.052, 3.186, 23.738], [2.05, 9.815, 22.246], [2.047, 8.442, 23.719], [0.3, 8.402, 21.766], [7.301, 7.148, 23.355], [0.3, 0.429, 21.96], [9.05, 4.558, 22.263], [7.31, 3.149, 21.777], [5.547, 8.443, 23.725], [1.87, 1.089, 16.429], [3.801, 8.403, 21.767], [3.835, 4.536, 18.116], [1.937, 5.518, 18.412], [9.246, 10.482, 16.534], [9.88, 2.591, 15.88], [5.541, 0.363, 18.679], [10.294, 6.426, 13.762], [7.305, 8.398, 21.768], [3.8, 5.675, 21.97], [4.035, 1.672, 18.01], [3.804, 0.429, 21.962], [5.551, 4.563, 22.26], [2.052, 3.188, 23.73], [5.529, 1.83, 20.07], [8.974, 4.328, 20.056], [0.269, 6.751, 18.184], [0.299, 7.15, 23.352], [3.9, 9.675, 18.186], [3.642, 8.226, 19.602], [9.049, 0.742, 23.776], [9.125, 9.523, 19.946], [7.303, 5.675, 21.969], [2.048, 4.562, 22.259], [3.802, 3.151, 21.773], [0.314, 4.2, 18.226], [7.263, 4.227, 17.983], [6.651, 5.998, 14.662], [7.723, 9.389, 15.18], [7.956, 2.475, 13.76], [0.208, 1.172, 18.365], [9.423, 4.196, 12.914], [1.71, 7.958, 16.574], [7.008, 5.239, 10.399], [3.852, 3.881, 11.638], [3.041, 7.185, 17.682], [0.41, 8.998, 13.482], [4.06, 1.592, 15.611], [1.116, 9.115, 17.855], [7.68, 4.1, 15.364], [0.079, 1.119, 15.914], [2.498, 8.785, 15.462], [8.671, 9.174, 13.153], [7.304, 6.72, 18.052]]}, "structure_after_r2SCAN": {"cell_angstrom": [10.5, 10.5, 29.0], "elements": "O O O O O Si Si O Si Si Si Si O O O O O O Si O O O Si O Si Si O Si Si O O O O O O Si O O O O Si O O O O Si Si Si O O O Si Si Si O O O O O O O Si O O O Si O O Si Si O O Hf Hf O Hf Hf O Hf O O O O O Hf O O O O Hf O O Hf Hf Hf Hf Hf O Hf O O Hf Hf O O O O O O O O Hf O O Hf O Hf O O O O O Hf O O Hf O O O O O Hf O O O O Hf O Hf O O O Hf O O O O Ca O O O V Ca Ca O Ca Ca O Ca V O O O", "tags": "1110001010101101001111000100110001011100111010110101001111011100011100002121211222111211111221211111222121112222222222212111111221222111211212221111111111111111111", "positions_angstrom": [[7.285, 0.951, 9.545], [1.467, 7.74, 10.034], [6.468, 9.695, 11.423], [3.056, 2.138, 5.337], [9.836, 2.84, 7.629], [6.588, 8.017, 8.586], [9.283, 6.122, 12.396], [6.633, 6.939, 7.382], [2.921, 8.224, 9.454], [5.746, 5.693, 6.894], [6.98, 2.033, 10.803], [9.728, 3.36, 6.075], [9.009, 9.693, 10.571], [3.282, 2.149, 13.359], [7.892, 8.933, 8.431], [2.714, 2.25, 10.967], [4.562, 0.267, 6.504], [6.863, 2.815, 7.569], [5.019, 9.038, 11.769], [10.534, 2.668, 11.978], [5.967, 2.078, 12.158], [6.478, 7.297, 9.975], [1.737, 2.535, 6.17], [1.404, 1.349, 7.246], [3.181, 6.99, 6.749], [0.874, 6.162, 10.114], [0.522, 5.616, 8.578], [4.098, 9.515, 7.37], [8.013, 10.039, 11.83], [9.326, 6.244, 15.795], [2.936, 9.624, 8.522], [5.341, 8.984, 8.26], [10.031, 4.957, 6.2], [1.593, 10.954, 11.93], [1.696, 6.51, 6.348], [1.107, 1.838, 11.135], [3.983, 8.376, 10.683], [10.54, 8.617, 15.257], [3.284, 7.019, 8.384], [5.412, 4.876, 8.255], [3.136, 1.115, 12.186], [0.48, 1.601, 9.721], [8.027, 3.369, 11.01], [1.871, 3.975, 6.939], [5.796, 3.188, 14.672], [6.883, 3.196, 5.975], [6.125, 6.576, 13.308], [8.98, 3.037, 12.344], [3.531, 8.483, 6.248], [5.372, 5.44, 12.432], [0.426, 2.668, 5.214], [10.525, 6.981, 15.041], [5.512, 3.273, 8.369], [0.095, 1.511, 8.202], [9.878, 6.305, 10.897], [5.354, 8.015, 12.994], [1.872, 5.247, 10.943], [7.704, 6.584, 12.572], [6.562, 4.777, 5.845], [6.28, 0.678, 14.506], [8.198, 1.176, 11.804], [8.387, 10.271, 9.151], [9.449, 0.382, 8.104], [4.343, 6.039, 6.169], [8.344, 2.953, 5.367], [6.505, 2.088, 13.732], [5.773, 2.979, 9.927], [4.128, 10.361, 12.227], [0.892, 5.282, 7.04], [4.426, 1.811, 6.127], [4.299, 2.592, 7.551], [5.72, 2.302, 5.279], [7.376, 2.782, 22.844], [0.363, 3.665, 19.194], [2.123, 1.638, 23.263], [0.413, 8.988, 19.17], [3.875, 2.789, 22.843], [2.108, 10.442, 19.603], [8.878, 1.241, 18.014], [2.12, 6.892, 23.271], [0.372, 4.042, 21.265], [9.123, 9.332, 23.212], [5.413, 7.893, 18.899], [7.208, 10.36, 17.672], [3.91, 3.921, 19.112], [5.627, 1.638, 23.266], [2.135, 7.828, 19.442], [1.55, 6.747, 15.625], [2.238, 2.733, 19.326], [7.362, 3.846, 19.169], [9.023, 2.717, 19.476], [0.37, 6.567, 21.456], [3.87, 8.042, 22.841], [2.264, 1.285, 17.886], [9.123, 10.7, 21.734], [5.783, 6.333, 17.62], [7.306, 8.942, 19.091], [5.706, 5.28, 19.457], [9.146, 6.416, 17.896], [9.078, 7.915, 19.371], [9.12, 6.89, 23.274], [0.372, 2.785, 22.844], [5.624, 10.703, 21.738], [7.241, 2.417, 17.642], [5.622, 6.894, 23.27], [0.125, 1.04, 14.02], [5.604, 10.358, 19.668], [2.193, 5.183, 19.601], [7.375, 1.317, 21.446], [5.622, 4.08, 23.218], [9.124, 4.077, 23.226], [2.122, 10.706, 21.735], [2.119, 9.333, 23.207], [0.372, 9.293, 21.254], [7.373, 8.039, 22.843], [0.372, 1.32, 21.448], [9.122, 5.449, 21.751], [7.382, 4.04, 21.265], [5.619, 9.334, 23.213], [1.934, 1.724, 15.972], [3.873, 9.294, 21.255], [3.907, 5.4, 17.589], [2.023, 6.345, 17.888], [9.367, 11.112, 16.212], [9.992, 3.22, 15.502], [5.623, 1.251, 18.201], [10.344, 6.906, 13.408], [7.377, 9.289, 21.256], [3.872, 6.566, 21.458], [4.072, 2.513, 17.564], [3.876, 1.32, 21.45], [5.623, 5.454, 21.748], [2.124, 4.08, 23.218], [5.606, 2.704, 19.591], [9.039, 5.211, 19.583], [0.339, 7.577, 17.71], [0.371, 8.041, 22.84], [3.999, 10.53, 17.639], [3.737, 9.071, 19.063], [9.121, 1.633, 23.264], [9.199, 10.393, 19.49], [7.374, 6.566, 21.457], [2.12, 5.453, 21.747], [3.874, 4.042, 21.261], [0.392, 5.029, 17.755], [7.385, 5.078, 17.484], [6.298, 6.344, 14.901], [7.783, 9.718, 15.258], [8.078, 2.645, 13.684], [0.299, 1.988, 17.953], [9.267, 4.596, 12.912], [1.756, 8.746, 16.11], [6.645, 5.282, 10.569], [3.486, 4.235, 12.071], [3.111, 8.031, 17.16], [0.318, 9.456, 13.098], [4.164, 1.674, 15.253], [1.2, 9.917, 17.365], [7.795, 4.468, 15.136], [0.159, 1.72, 15.501], [2.493, 9.551, 14.939], [8.574, 9.417, 13.18], [7.437, 7.622, 17.483]]}, "run_times": ["melt and quench of 2 cells with the learned potential PET-MAD, 64 runs (163 atoms): 2,409 to 5,309 s each on 4 vCPUs (AMD EPYC, Intel Xeon).", "r²SCAN relaxation, 127 runs (163 atoms): 123 to 1,104 s each on 16 vCPUs (AMD EPYC, Intel Xeon).", "HSE06 single point, 4 runs (163 atoms): 705 to 958 s each on 16 vCPUs (AMD EPYC, Intel Xeon)."]}